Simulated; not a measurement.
{"formula": "RuP4", "space_group": "P2_1/c", "property": "lattice thermal conductivity", "of": {"temperature_K": 600}, "method": {"name": "the phonons' Boltzmann equation with three-phonon, four-phonon and isotope scattering, and wave-like tunnelling between branches, on forces from r²SCAN", "program": "The DFT code, phono3py 4.13 and FourPhonon 1.3, with our own scripts for the force constants", "known_error": "In our test of r²SCAN near 300 K on 44 crystals that are bonded in three dimensions, it lay typically 13% above single crystals' measured values and 50% above polycrystals', and one in ten was off by a factor of 2."}, "notes": ["The conductivity is a mean over directions, for the perfect lattice as it is at 0 K, whether or not that survives to this temperature.", "The force constants were fitted to the forces in 142 randomly displaced supercells, with Born charges found by perturbation theory with r²SCAN.", "The strongest bonds set the cubic forces' share, which says little of a loosely held atom.", "The carriers' medians are weighted by the heat that each mode carries, and that of the free path needn't be the product of the other two. These medians follow whichever modes still carry the heat, so more scattering can raise them.", "Branches are counted from the lowest at each wavevector.", "The phonons' mesh has 847 wavevectors, and a listed mode's share of the heat is that of all its equivalent wavevectors together. The modes nearest Γ also stand for the longer waves that the mesh misses, so their shares, and those of the lowest frequencies, depend on the mesh.", "Tunnelling between branches is in the conductivity, and is left out of the shares of the heat and of the medians.", "The grains' walls are taken to scatter every phonon. The values by axis within one grain have the bulk crystal's tunnelling.", "An element's sites are numbered in the order in which the structure lists them.", "Wavevectors q are in the reciprocal axes of the conventional cell."], "caution": "The crystal's structure or ground state is in some doubt; see the notes after the results.", "values": {"conductivity_W_per_m_K": 9.9, "conductivity_by_axis_W_per_m_K": {"a": 9.6, "b": 9.1, "c": 11}, "principal_conductivities_W_per_m_K": [9.1, 9.2, 11], "isotopically_pure_conductivity_W_per_m_K": 10, "conductivity_in_100_nm_grains_W_per_m_K": 6.7, "conductivity_by_axis_within_one_100_nm_grain_W_per_m_K": {"a": 6.4, "b": 6.4, "c": 7.4}, "frequency_below_which_heat_is_carried_in_100_nm_grains_cm-1": {"50%": 121, "90%": 245}, "percent_of_heat_by_the_lowest_three_branches_in_100_nm_grains": 71, "lattice_thermal_diffusivity_mm2_per_s": 3.9, "isochoric_heat_capacity_MJ_per_m3_K": 2.52, "heat_carriers": {"median_free_path_nm": 38, "median_speed_km_per_s": 4.2, "median_lifetime_ps": 7.9, "percent_of_heat_capacity_that_carries_half_the_heat": 1.3}, "frequency_below_which_heat_is_carried_cm-1": {"50%": 101, "90%": 214}, "percent_of_heat_by_frequency_cm-1": {"0 to 50": 17, "50 to 100": 32, "100 to 150": 26, "150 to 200": 12, "200 to 250": 6, "250 to 300": 4, "over 300": 3}, "percent_of_heat_by_branch": {"1": 32, "2": 25, "3": 22, "4": 3, "5": 4, "6": 2, "7 to 30": 12}, "modes_that_carry_the_most_heat": [{"branch": 1, "at": "q = (1/11, 1/11, 0)", "equivalent_wavevectors": 4, "frequency_cm-1": 37, "speed_km_per_s": 4.1, "lifetime_ps": 74, "percent_of_heat": 2.5}, {"branch": 3, "at": "q = (0, 0, 1/7)", "equivalent_wavevectors": 2, "frequency_cm-1": 53, "speed_km_per_s": 7.7, "lifetime_ps": 32, "percent_of_heat": 2.4}, {"branch": 1, "at": "q = (1/11, 0, 0)", "equivalent_wavevectors": 2, "frequency_cm-1": 33, "speed_km_per_s": 5.5, "lifetime_ps": 63, "percent_of_heat": 2.3}, {"branch": 2, "at": "q = (1/11, 1/11, 0)", "equivalent_wavevectors": 4, "frequency_cm-1": 46, "speed_km_per_s": 5.4, "lifetime_ps": 24, "percent_of_heat": 1.4}, {"branch": 3, "at": "q = (0, 1/11, 1/7)", "equivalent_wavevectors": 4, "frequency_cm-1": 75, "speed_km_per_s": 7.6, "lifetime_ps": 11, "percent_of_heat": 1.3}, {"branch": 1, "at": "q = (1/11, 1/11, −1/7)", "equivalent_wavevectors": 4, "frequency_cm-1": 50, "speed_km_per_s": 4.7, "lifetime_ps": 29, "percent_of_heat": 1.3}, {"branch": 3, "at": "q = (1/11, 0, −1/7)", "equivalent_wavevectors": 2, "frequency_cm-1": 72, "speed_km_per_s": 8.0, "lifetime_ps": 17, "percent_of_heat": 1.3}, {"branch": 1, "at": "q = (0, 0, 1/7)", "equivalent_wavevectors": 2, "frequency_cm-1": 35, "speed_km_per_s": 5.3, "lifetime_ps": 34, "percent_of_heat": 1.2}], "heat_capacity_weighted_anharmonic_linewidth_percent_of_frequency": 1.1, "cubic_forces_at_classical_thermal_displacements_percent_of_harmonic": 17, "four_phonon_percent_of_heat_carrying_phonons_scattering": 7, "tunnelling_percent_of_conductivity": 2}, "structure": {"cell": {"a": 4.703, "b": 4.691, "c": 7.122, "beta": 99.49}, "sites": [["Ru", "2a", 0, 0, 0], ["P", "4e", 0.2151, 0.1911, 0.7485], ["P", "4e", 0.3797, 0.6493, 0.0888]], "relaxed_in": "r²SCAN", "starting_structure": "a calculated one from the Materials Project"}, "ground_state": {"method": "r²SCAN", "program": "dft", "energy_above_hull_meV_per_atom": 17, "magnetic_order": "none"}, "notes_on_the_results": {"notes": ["The direction of the lowest principal value lies along b.", "The conductivity would be 9% higher without four-phonon scattering, and 1% lower in the relaxation-time approximation.", "Our own correction for the longest sound waves, which phono3py's mesh samples poorly, gives 10% of the conductivity.", "By the fitted force constants, the lowest optical mode at Γ is 167 cm⁻¹, with 62% of its kinetic energy on Ru and 38% on P (38% on P2); and the lowest mode of the waves that double the cell, at q = (0, 0, 1/2), is 105 cm⁻¹, with 56% of its kinetic energy on P (32% on P1 and 24% on P2) and 44% on Ru.", "A separate calculation of its harmonic spectrum, by frozen waves, found no imaginary mode at its own wavevectors.", "The remaining notes are on the crystal's structure and ground state.", "The crystal lies 17 meV per atom above another structure of this formula, a measured one (COD 1534314) in space group P-1.", "At its size, the gap in r²SCAN is typically 20 to 40% too narrow, by our tests, and can be under half the real one."]}, "run_times": {"this_property": ["Drawing of randomly displaced supercells: 2 s on 4 vCPUs (AMD EPYC).", "r²SCAN single point, 98 runs: from 8 s (50 atoms, 2×2×2 k-mesh) to 23 s (50 atoms, 3×3×3 k-mesh) on 16 vCPUs, summing to 17 min.", "r²SCAN single point, 48 runs: from 11 s (30 atoms, 12 k-points) to 24 s (30 atoms, 16 k-points) on 4 vCPUs (AMD EPYC), summing to 14 min.", "r²SCAN DFPT permittivity and Born charges with their ground state (10 atoms, 160 k-points, further k-points of its own for the field's response): 29 s on 16 vCPUs (AMD EPYC).", "phono3py and FourPhonon, phonon Boltzmann transport with three-phonon scattering and randomly sampled four-phonon processes, after a fit of force constants to given forces (10 atoms, 847 three-phonon q-points): 5.0 min on 16 vCPUs (Intel Xeon).", "Together these used 7.0 vCPU-hours."]}}